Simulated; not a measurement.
{"formula": "P3N3Cl3F3", "space_group": "Cmc2_1", "property": "refractive index and optical absorption", "method": {"name": "r²SCAN+rVV10 by independent particles, moved to HSE06's gap, without excitons, local fields, phonons or spin–orbit coupling", "program": "dft", "known_error": "In our tests on three crystals of molecules or rare-gas atoms the refractive index was 6 to 9% too high, partly because their relaxed cells are denser than the measured ones."}, "notes": ["The onsets rest on HSE06's gap, which is too narrow in such crystals, and leave out excitons, which lower a real edge and so take back much of that error, or reverse it. In our two tests, that gap lay 0.3 and 0.4 eV above the measured edge of absorption.", "The remaining notes are on the crystal's structure and ground state.", "In a crystal of molecules, the gap in r²SCAN+rVV10 was typically 35 to 45% narrower than by G₀W₀ in our tests."], "values": {"refractive_index_at_long_wavelengths": 1.64, "electronic_permittivity": 2.7, "refractive_index_at_589_nm": 1.66, "refractive_index_at_589_nm_by_polarisation": {"along a": 1.68, "along b": 1.64, "along c": 1.65}, "birefringence_at_long_wavelengths": 0.031, "birefringence_at_589_nm": 0.033, "abbe_number": 56, "onset_of_direct_absorption_at_1_per_μm_eV": 7.25, "onset_above_band_gap_eV": 0.31, "onset_of_direct_absorption_at_10_per_μm_eV": 7.77, "direct_absorption_at_589_nm_per_μm": 0, "efficiency_of_an_ideal_solar_cell_0.5_μm_thick_by_direct_absorption_percent": 0.0}, "structure": {"cell": {"a": 12.408, "b": 9.254, "c": 7.467}, "sites": [["P", "4a", 0, 0.1639, 0], ["P", "8b", 0.1109, 0.3087, 0.2621], ["N", "4a", 0, 0.3639, 0.3408], ["N", "8b", 0.1089, 0.1999, 0.0991], ["Cl", "4a", 0, 0.2442, 0.7529], ["Cl", "8b", 0.2079, 0.4738, 0.2092], ["F", "4a", 0, 0.0005, 0.9563], ["F", "8b", 0.1742, 0.2357, 0.4153]], "relaxed_in": "r²SCAN+rVV10", "starting_structure": "a measured one from the Crystallography Open Database"}, "ground_state": {"method": "r²SCAN+rVV10", "program": "dft", "energy_above_hull_meV_per_atom": 24, "magnetic_order": "none"}, "notes_on_the_results": {"notes": ["Every transition is moved up by 1.05 eV, which makes the least direct gap 7.04 eV, as in HSE06. The band gap in HSE06 is 6.94 eV, and without phonons nothing is absorbed between the two.", "The transition across r²SCAN+rVV10's least direct gap, at Γ, is weak: its Kane energy 2|p|²/m is 0.10 eV, as a mean over polarisations (0.30 along a, 0.00 along b and 0.00 along c). That is summed over the 2 transitions within about 0.03 eV of the lowest. The first transition at that point whose mean Kane energy is 1 eV or more lies 1.22 eV higher.", "Some polarisation reaches 1 per μm at 7.21 eV, and at 7.34 eV all of them do, a spread of 0.13 eV. By axis, it is first reached at 7.21 eV along a, 7.31 eV along b and 7.34 eV along c.", "Up to 14 eV, the mean ε₂, smoothed by 0.1 eV, has 6 peaks, of which the lowest in energy and the most prominent are 2.3 at 8.0 eV, 3.6 at 9.6 eV, 3.7 at 10.9 eV and 4.6 at 11.7 eV.", "The remaining notes are on the crystal's structure and ground state.", "Its volume ends 9% smaller than in the measured structure from which it began. The calculation leaves out thermal and zero-point expansion."]}, "run_times": {"this_property": ["HSE06 single point with band energies (24 atoms, 3×3×3 k-mesh, bands at 8 k-points): 40 s on 16 vCPUs (AMD EPYC).", "r²SCAN+rVV10 single point with independent-particle optics (24 atoms, 36 k-points, 164 bands, k·p interpolation between the k-points): 1.7 min on 4 vCPUs (AMD EPYC).", "r²SCAN+rVV10 single point with independent-particle optics (24 atoms, 36 k-points, 1 k-point for the optics, 57 empty bands): 63 s on 4 vCPUs (AMD EPYC).", "Together these used 22 vCPU-minutes."]}}